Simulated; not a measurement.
{"fragment": "Al(CH3)3", "formula": "AlC3H9", "covered_by": "CH3*, 8 in the cell, or 7.9 a nm²", "face": "RhAl(110)", "about": "Part of a network of reactions for the thermal atomic layer deposition of RhAl on itself. The slab was cut from the crystal at rev-vdW-DF2's lattice (a = 2.990 Å), and is 6.4 Å thick, with its lowest 50% of atoms held and Al and Rh outermost. In rev-vdW-DF2 it had the lowest surface energy of 8 endings of 5 low-index faces that aren't polar, each in its smallest cell, at chemical potentials midway between those of the film's equilibria with its two neighbouring solids. In rev-vdW-DF2's tests of this slab with Cl, CO and an adatom, a finer k-mesh than the energies' moved an energy of adsorption by up to 0.04 eV (2.3%), a wider cell (where the site was the same) by 0.009 eV (0.5%), and more held layers by 0.06 eV (3.7%), where the percentages are of those energies' mean size.", "method": "Plane-wave PAW DFT in our DFT code. rev-vdW-DF2 made the structures and vibrations, from starts that learned potentials proposed, and r²SCAN+rVV10, optB88-vdW and RPBE are single points on those structures. optB88-vdW is close kin to rev-vdW-DF2, so their agreement shows little. RPBE has no dispersion, so it binds large fragments too weakly, to the slab and to each other. A star marks what is adsorbed. Energies are electronic, with no zero-point energy unless they say so. PET-MAD ran with D3 dispersion. The slab is Al32Rh32, with its lowest 32 atoms held, in a cell of 1.01 nm² by 25 Å, with a dipole correction. Its k-mesh is 2×2 shifted for structures and 3×3 for energies, which are extrapolated from a Gaussian smearing of 0.2 eV. Each energy had a search for lower electronic states. rev-vdW-DF2's also tested for a magnet, and the other methods have spin only where it found one. In a bond or a structure the slab's atoms are marked (s) and the layer's (l), and z is from the slab's highest atom under the layer alone. Atoms count as bonded within 1.22 times the sum of their covalent radii plus 0.1 Å, and hollows of different stacking aren't told apart. Wavenumbers are with the slab held still, so by the reduced mass the stretch of a bond to one of its atoms is too low, by up to about half where that atom is much the lighter. The layer is held still too, so the stretch of a heavy atom's bond to one of its light atoms can be several times too low. The layer's copies are spectators, and whatever the equation names is added to them. Every structure has that same count, which stay whole on the slab but are arranged anew, and its energy is taken against the layer alone, as its own search arranged it, which needn't be the lowest way. What is added can squeeze the spectators into the rest of a small cell, which can cost more than on a wide face at this coverage. Only a metal atom that is added, bare or in a complex, may bond to spectators, and not if one of its ligands is their like. Any other bond to one counts as another species, and so as another step. Whether such a layer would form, or last at a process's temperature, isn't tested here.", "the_layer_alone_in_rev-vdW-DF2": {"copies_by_their_bonds": {"C to 1 Rh": 8}}, "known_errors": ["Against 9 binding energies of H, O and small molecules on Ru, Rh and Ir, derived from measurements, the mean absolute error was 0.33 eV (29% of the mean size) in rev-vdW-DF2, 0.49 (43%) in r²SCAN+rVV10, 0.33 (29%) in optB88-vdW and 0.29 (25%) in RPBE. In rev-vdW-DF2, all of them were too strong. RPBE's error is mostly that of NH₃ and two alkanes, which it binds too weakly or not at all. In rev-vdW-DF2, 7 differences between them of over 0.2 eV (0.61 on average) were 25% off, and 100% had the right sign. So rev-vdW-DF2 missed our pass mark (0.2 eV and 25%, with differences under 50% off and 85% right in sign). Trends between faces are barely tested. No measured case had a halogen, a precursor or a large ligand, or was on Mo or a compound.", "In all 26 whole reactions that were checked against tabulated enthalpies (of metal halides, carbonyls and RuO₄), all four methods put the way from the gaseous precursor to the film too far uphill, by a mean 1.6 to 1.9 eV a molecule (47% to 57% of the mean size). Their spread doesn't show this error, and how it's shared among the steps is unknown.", "That check is of clean faces. Among spectators only two values were checked, water's binding among O on Ru and CO's barrier to burning among O on Rh (with 0.44 of a layer, against the measured 0.5), and the mean absolute error was 0.18 eV (20% of the mean size) in rev-vdW-DF2, 0.33 (37%) in r²SCAN+rVV10, 0.18 (21%) in optB88-vdW and 0.27 (30%) in RPBE. These are too few for a pass.", "A lower arrangement may exist. A fragment that is no step's reactant has seldom had such a start.", "Of 161 random states and tops on covered faces, a search twice as long from another seed found one lower by over 0.1 eV for 29 (18%), by 1.12 eV at most, and only a higher one for 25. It found one for 1 of the 2 that had none.", "In 14 random cases with no spin in the narrower cells, VASP's r²SCAN+rVV10 gave the saddles' heights over their two ends within 0.008 eV of this program's on average (1.0% of their mean size), and 0.04 eV at worst."], "search": "The learned potential PET-MAD relaxed 56 starts, and then 32 changes to the lowest. The starts brought the free molecule down onto the layer or into a hole in it, or took its poses from the clean face, so a lower form may lie behind a barrier. Some were set aside, as it bonded to a spectator (27 starts). Another learned potential relaxed the lowest again. DFT relaxed 5 of the proposed structures.", "reaction": "Al(CH3)3(g) → Al(CH3)3*", "its_energy_eV": {"covered": {"rev-vdW-DF2": -0.53, "r²SCAN+rVV10": -0.63, "optB88-vdW": -0.66, "RPBE": 0.17, "range": "0.83 eV, 167% of their mean size (0.13 eV without RPBE)", "signs": "differ, but only by RPBE's"}, "clean": {"rev-vdW-DF2": -1.47, "r²SCAN+rVV10": -1.67, "optB88-vdW": -1.43, "RPBE": -0.42}}, "rise_from_the_clean_face_eV": {"rev-vdW-DF2": 0.94, "r²SCAN+rVV10": 1.04, "optB88-vdW": 0.76, "RPBE": 0.59, "range": "0.45 eV, 54% of their mean size (0.28 eV without RPBE)", "signs": "agree"}, "entrance": "PET-MAD pressed the molecule through the layer onto the slab and lifted it off in several ways, and DFT relaxed only the highest point of the lowest one or two, with the height of its centre held and springs that keep its bonds from stretching far, which can raise it. A point whose layer then moved by over 0.8 Å is passed over, so the easiest way in may be lower. It lay 3.9 Å from the slab, and at 0.90 eV against the free molecule in rev-vdW-DF2. It was still 1.1 Å above the layer there, so that energy probably comes from bending the molecule or rearranging the layer, which weren't told apart. It may be a real cost of getting ready to bind, or may be the search's.", "in_rev-vdW-DF2": {"bonded": "it lies clear of the slab", "bonded_on_the_clean_face": "Al to 2 Al and 2 Rh; C to 1 Rh", "bonds_to_the_slab_Å": "none, and the nearest contact is 4.68 Å", "own_bonds_Å": {"Al1–C2": 1.97, "Al1–C6": 1.97, "Al1–C10": 1.97}, "bader_charge_e": -0.01, "bader_charges_e": {"Al1": 2.26, "C2": -0.71, "C6": -0.71, "C10": -0.71}, "work_function_eV": {"the_layer_alone": 4.65, "with_it": 4.94}, "wavenumbers_cm-1": "22 28 39 69 102 107 130 137 142 163 169 178 504 545 548 560 625 628 683 725 725 1178 1178 1183 1396 1397 1398 1406 1407 1411 2914 2915 2916 2974 2975 2978 2995 2996 2997", "to_the_nearest_spectators_Å": ["H7–H(l) 2.40", "H12–H(l) 2.49", "H13–H(l) 2.49"], "structure_Å": "Al1 0.00 0.00 4.97; C2 1.30 -1.46 5.21; H3 2.30 -1.23 4.81; H4 1.43 -1.66 6.29; H5 0.97 -2.41 4.76; C6 0.58 1.87 5.20; H7 1.63 2.04 4.90; H8 0.50 2.15 6.26; H9 -0.05 2.59 4.65; C10 -1.93 -0.41 5.10; H11 -2.21 -0.47 6.16; H12 -2.57 0.37 4.66; H13 -2.21 -1.37 4.64; H(l) 2.04 2.35 2.56; H(l) -3.17 -0.26 2.32; H(l) -1.49 -2.56 2.57"}, "notes": ["Al(CH3)3* is bound differently on the clean face (Al to 2 Al and 2 Rh; C to 1 Rh), so the two faces' values are of unlike states."], "doubts": ["Some of these results are doubtful; see the notes after them."], "notes_on_the_results": {"doubts": ["In rev-vdW-DF2 1 of 5 starts of Al(CH3)3* didn't stay as they were. The lowest of those became Al(CH3)2* + CH3*, 1.66 eV above the given state, which may be short-lived."]}, "run_times": ["a search for a fragment's layers with the learned potential PET-MAD (120 atoms): 3,419 s on 16 vCPUs (AMD EPYC).", "anneals by molecular dynamics, and relaxations with a learned potential, and not DFT (96 atoms): 130 s on one shared H100.", "relaxations with a learned potential, and not DFT, 2 runs (96 to 109 atoms): 1 to 2 s each on one shared H100.", "rev-vdW-DF2 relaxation of a slab in our DFT code, 9 runs (96 to 109 atoms): 85 to 342 s each on 16 vCPUs (AMD EPYC, Intel Xeon).", "rev-vdW-DF2 single point on a slab in our DFT code, with a search for lower electronic states, 7 runs (96 to 109 atoms): 20 to 415 s each on 16 vCPUs (AMD EPYC, Intel Xeon).", "a search for a fragment's poses with the learned potential PET-MAD (77 atoms): 638 s on 16 vCPUs (Intel Xeon).", "a search for a fragment's poses among spectators with the learned potential PET-MAD (109 atoms): 854 s on 16 vCPUs (Intel Xeon).", "r²SCAN+rVV10 single point on a slab in our DFT code, with a search for lower electronic states, 4 runs (96 to 109 atoms): 149 to 414 s each on 16 vCPUs (Intel Xeon).", "optB88-vdW single point on a slab in our DFT code, with a search for lower electronic states, 4 runs (96 to 109 atoms): 31 to 80 s each on 16 vCPUs (AMD EPYC, Intel Xeon).", "RPBE single point on a slab in our DFT code, with a search for lower electronic states, 4 runs (96 to 109 atoms): 27 to 44 s each on 16 vCPUs (AMD EPYC, Intel Xeon).", "rev-vdW-DF2 force constants of an adsorbate by finite differences in our DFT code, 3 runs (109 atoms): 353 to 661 s each on 16 vCPUs (AMD EPYC, Intel Xeon).", "rev-vdW-DF2 relaxation with a molecule's height held in our DFT code, with the learned potential PET-MAD choosing the steps (109 atoms): 128 s on 16 vCPUs (Intel Xeon)."]}